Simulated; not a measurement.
{"material": "K₀.₅Na₀.₅Ta₀.₅Nb₀.₅O₃/LaAl₀.₂₅Sc₀.₇₅O₃ on K₀.₅Na₀.₅Ta₀.₅Nb₀.₅O₃(001)", "family": "junctions of perovskite oxides", "design": {"substrate": "K0.5Na0.5Ta0.5Nb0.5O3", "face": "001", "first": "K0.5Na0.5Ta0.5Nb0.5O3", "second": "LaAl0.25Sc0.75O3"}, "junction": "K₀.₅Na₀.₅Ta₀.₅Nb₀.₅O₃/LaAl₀.₂₅Sc₀.₇₅O₃ on K₀.₅Na₀.₅Ta₀.₅Nb₀.₅O₃(001)", "structure": "perovskite", "substrate": "K₀.₅Na₀.₅Ta₀.₅Nb₀.₅O₃", "face": "(001)", "method": {"program": "dft", "version": "0.2.0 for most permittivities and relaxations of superlattices", "settings": "PAW at 520 eV. Each layer is relaxed in r²SCAN as a strained bulk crystal. Its band edges are those of a dielectric-dependent hybrid, which is PBE0 with its share of exact exchange set once to the inverse of the layer's electronic permittivity in r²SCAN. r²SCAN adds the shifts from a finer k-mesh and from spin–orbit coupling. The potentials at the atoms of an r²SCAN superlattice line up the two layers, whose middles are held while the interfaces relax, and the barriers are the mean of its two interfaces'."}, "check_against_measurements": {"summary": "The barrier for holes was compared with five measured junctions (Schafranek et al., 2011; Treske et al., 2015; Baniecki et al., 2017; Kim et al., 2019; Hoffmann et al., 2026), which are too few for a verdict. Two of the five are photoemission values that their authors think 0.3 and 0.4 eV too small, and two more junctions were left out since laboratories disagree. Its mean error was 0.58 eV in a value, more than the measured values' mean size of 0.34 eV, and 0.43 eV in a change between two junctions, which beats predicting no change (0.73 eV) only through one of the five. Two barriers calculated as 1.1 eV were measured as 0.16 and 0.30 eV, and one calculated as −0.54 eV as 0.15 eV. HSE06, which hadn't been chosen beforehand, did better on the same five, with 0.37 eV in a value and 0.16 eV in a change. The barrier for electrons did worse than predicting no change, with a mean error of 1.2 eV on six junctions, whose values were derived from valence offsets and gaps, or from tunnelling fits that their authors call underestimates (Kim et al., 2017 and 2019; Cho et al., 2021). Alloys and the gaps are unchecked.", "properties": {"barrier for holes": {"bar": "missed, with too few cases, an error in a change of 0.43 eV, against a bar of 0.35 and 0.73 for predicting no change, and an error in a value of 0.58 eV, against a bar of 0.17", "least_change_taken_as_resolved": "0.75 eV"}}, "failed": {"barrier for electrons": "an error in a change of 0.83 eV, against a bar of 0.13 and 0.27 for predicting no change"}}, "warnings": "An alloy is one small ordered cell, the interfaces are undoped, and the atoms don't vibrate. Whether a layer could be grown, or would relax its strain, separate or take another structure, is untested. Each bulk layer keeps a centre of inversion, so a ferroelectric is calculated unpolarised. The superlattice's free planes can polarise. In five junctions with a titanate, barring their moves in the plane changed the r²SCAN line-up by up to 0.05 eV. Relaxed in the DFT code's r²SCAN, eleven alloys' lattice constants lay from 0.1% below to 0.8% above the interpolated ones, so an alloy's strains can be out by that much. Two B cations in equal amounts are in rock-salt order, whose gap may be far from a random alloy's. The layers share an AO plane at one interface and a BO₂ plane at the other, and the barriers are the mean of the two. Those planes leave no charge even where the cations' valences differ, so any electron gas is left out.", "definitions": "The barrier for electrons is the second layer's conduction edge less the first's, and that for holes is the first's valence edge less the second's. Of the four methods, the last is the result, and the only one that the check against measurements speaks of. The substrate only sets the lattice in the plane. Strain is positive under tension, against a lattice that in an alloy is interpolated linearly between calculated ones.", "barriers_from_the_first_layer_into_the_second_eV": {"r²SCAN": {"electrons": 2.462, "holes": -0.244}, "HSE06": {"electrons": 2.823, "holes": -0.219}, "dielectric-dependent hybrid": {"electrons": 2.845, "holes": -0.087}, "that hybrid with spin–orbit coupling": {"electrons": 2.927, "holes": -0.095}}, "calculated_alignment": "between straddling and staggered, as one barrier is under 0.1 eV", "layers": [{"material": "K₀.₅Na₀.₅Ta₀.₅Nb₀.₅O₃", "is_an_ordered_model_of_an_alloy": true, "strains_along_the_cell_vectors_in_the_plane_percent": [0.0, 0.0], "principal_strains_in_the_plane_percent": [0.0, 0.0], "strain_along_the_growth_percent": 1.02, "mean_bonds_A": {"Ta–O": 1.977, "Nb–O": 1.979}, "mean_B_O_B_angles_degrees": {"in the plane": 174.8, "across the plane": 175.6}, "electronic_permittivity_r2scan": 5.15, "share_of_exact_exchange": 0.194, "orbitals_of_the_edges_r2scan": {"valence": {"O 2p": 0.998}, "conduction": {"O 2p": 0.007, "Ta 5d": 0.426, "Nb 4d": 0.567}}, "gap_eV": {"r²SCAN": 2.35, "HSE06": 3.273, "dielectric-dependent hybrid": 3.536, "that hybrid with spin–orbit coupling": 3.46}, "structure_before_relaxing_A": {"symbols": ["O", "O", "O", "O", "O", "O", "O", "O", "O", "O", "O", "O", "Ta", "Nb", "Nb", "Ta", "K", "Na", "K", "Na"], "cell": [[5.569, 0.0, 0.0], [0.0, 5.569, 0.0], [0.0, 0.0, 7.876]], "positions": [[1.253025, 1.531475, -0.196894], [4.037525, 1.253025, 0.196894], [1.531475, 4.315975, -0.196894], [4.315975, 4.037525, 0.196894], [0.278459, 0.0, 1.969], [2.506041, 2.7845, 1.969], [1.253025, 1.531475, 4.134894], [4.037525, 1.253025, 3.741106], [1.531475, 4.315975, 4.134894], [4.315975, 4.037525, 3.741106], [-0.278459, 0.0, 5.907], [3.062959, 2.7845, 5.907], [0.0, 0.0, 0.0], [2.7845, 2.7845, 0.0], [0.0, 0.0, 3.938], [2.7845, 2.7845, 3.938], [2.7845, 0.0, 1.969], [0.0, 2.7845, 1.969], [2.7845, 0.0, 5.907], [0.0, 2.7845, 5.907]]}, "structure_after_relaxing_A": {"symbols": ["O", "O", "O", "O", "O", "O", "O", "O", "O", "O", "O", "O", "Ta", "Nb", "Nb", "Ta", "K", "Na", "K", "Na"], "cell": [[5.569, 0.0, 0.0], [0.0, 5.569, 0.0], [-7e-05, 5.1e-05, 7.956155]], "positions": [[1.326233, 1.457731, 7.881082], [4.135603, 1.351394, 0.002567], [1.433328, 4.217657, 7.953588], [4.242698, 4.11132, 0.075073], [0.044171, 0.060687, 1.986598], [2.71957, 2.743619, 1.991579], [1.32554, 1.459471, 4.05317], [4.134628, 1.349906, 3.975309], [1.434302, 4.219145, 3.980846], [4.24339, 4.10958, 3.902986], [5.524759, -0.060636, 5.969557], [2.849361, 2.825432, 5.964576], [-0.0, -0.0, 0.0], [2.7845, 2.7845, 0.0], [-3.5e-05, 2.5e-05, 3.978078], [2.784465, 2.784525, 3.978078], [2.789769, -0.005337, 1.988894], [0.01117, 2.773623, 1.9895], [2.779162, 0.005388, 5.967261], [-0.01124, 2.795428, 5.966656]]}}, {"material": "LaAl₀.₂₅Sc₀.₇₅O₃", "is_an_ordered_model_of_an_alloy": true, "strains_along_the_cell_vectors_in_the_plane_percent": [-1.26, -1.26], "principal_strains_in_the_plane_percent": [-1.26, -1.26], "strain_along_the_growth_percent": 1.3, "mean_bonds_A": {"Al–O": 1.942, "Sc–O": 2.077}, "mean_B_O_B_angles_degrees": {"in the plane": 152.6, "across the plane": 154.1}, "electronic_permittivity_r2scan": 4.6, "share_of_exact_exchange": 0.217, "orbitals_of_the_edges_r2scan": {"valence": {"O 2p": 0.971, "La 5p": 0.009, "La 5d": 0.01, "La 4f": 0.005}, "conduction": {"O 2p": 0.037, "Sc 3d": 0.551, "La 5d": 0.153, "La 4f": 0.257}}, "gap_eV": {"r²SCAN": 4.569, "HSE06": 5.878, "dielectric-dependent hybrid": 6.293, "that hybrid with spin–orbit coupling": 6.293}, "structure_before_relaxing_A": {"symbols": ["O", "O", "O", "O", "O", "O", "O", "O", "O", "O", "O", "O", "Al", "Sc", "Sc", "Sc", "La", "La", "La", "La"], "cell": [[5.569, 0.0, 0.0], [0.0, 5.569, 0.0], [0.0, 0.0, 8.037865]], "positions": [[1.253025, 1.531475, -0.200926], [4.037525, 1.253025, 0.200926], [1.531475, 4.315975, -0.200926], [4.315975, 4.037525, 0.200926], [0.278479, 0.0, 2.009466], [2.506021, 2.7845, 2.009466], [1.253025, 1.531475, 4.219858], [4.037525, 1.253025, 3.818007], [1.531475, 4.315975, 4.219858], [4.315975, 4.037525, 3.818007], [-0.278479, 0.0, 6.028399], [3.062979, 2.7845, 6.028399], [0.0, 0.0, 0.0], [2.7845, 2.7845, 0.0], [0.0, 0.0, 4.018933], [2.7845, 2.7845, 4.018933], [2.7845, 0.0, 2.009466], [0.0, 2.7845, 2.009466], [2.7845, 0.0, 6.028399], [0.0, 2.7845, 6.028399]]}, "structure_after_relaxing_A": {"symbols": ["O", "O", "O", "O", "O", "O", "O", "O", "O", "O", "O", "O", "Al", "Sc", "Sc", "Sc", "La", "La", "La", "La"], "cell": [[5.569, 0.0, 0.0], [0.0, 5.569, 0.0], [0.027783, 0.018309, 8.081012]], "positions": [[1.20381, 1.507292, 7.74922], [4.096918, 1.182799, 0.334382], [1.499865, 4.40451, 7.74663], [4.392973, 4.080017, 0.331792], [0.456137, 0.099284, 1.926438], [2.333996, 2.896764, 2.008233], [1.105149, 1.700991, 4.408569], [3.893049, 1.097664, 3.657814], [1.703734, 4.489644, 4.423198], [4.491634, 3.886317, 3.672443], [5.140646, -0.080975, 6.154574], [3.262787, 2.690544, 6.072779], [-0.0, -0.0, -0.0], [2.7845, 2.7845, -0.0], [0.013891, 0.009154, 4.040506], [2.798391, 2.793654, 4.040506], [2.835229, -0.156563, 1.968575], [-0.031915, 2.608546, 1.965332], [2.761554, 0.174872, 6.112437], [0.059698, 2.978763, 6.11568]]}}], "superlattice": {"thicknesses_A": {"K₀.₅Na₀.₅Ta₀.₅Nb₀.₅O₃": 21.9, "LaAl₀.₂₅Sc₀.₇₅O₃": 26.3}, "atoms_held": [1, 3, 6, 8, 11, 14, 17, 20, 23, 26, 29, 31, 34, 36, 39, 42, 45, 48, 51, 53, 56, 59, 63, 66, 70, 73, 76, 79, 82, 85, 89, 92, 95, 98, 102, 105, 108, 111, 115, 118], "structure_before_relaxing_A": {"symbols": ["O", "O", "O", "O", "O", "O", "O", "O", "O", "O", "O", "O", "O", "O", "O", "O", "O", "O", "O", "O", "O", "O", "O", "O", "O", "O", "O", "O", "O", "O", "O", "O", "O", "Ta", "Ta", "Ta", "Nb", "Nb", "Nb", "Nb", "Nb", "Ta", "Ta", "Ta", "K", "K", "K", "Na", "Na", "Na", "K", "K", "Na", "Na", "Na", "O", "O", "O", "O", "O", "O", "O", "O", "O", "O", "O", "O", "O", "O", "O", "O", "O", "O", "O", "O", "O", "O", "O", "O", "O", "O", "O", "O", "O", "O", "O", "O", "O", "O", "O", "O", "O", "O", "O", "Al", "Al", "Al", "Sc", "Sc", "Sc", "Sc", "Sc", "Sc", "Sc", "Sc", "Sc", "Sc", "La", "La", "La", "La", "La", "La", "La", "La", "La", "La", "La", "La", "La"], "cell": [[5.569, 0.0, 0.0], [0.0, 5.569, 0.0], [0.090102, 0.059644, 48.142715]], "positions": [[1.416405, 1.517325, 48.067642], [1.326233, 1.457731, 7.881082], [1.326163, 1.457782, 15.837237], [4.135533, 1.351445, 7.958722], [4.135463, 1.351496, 15.914877], [1.5235, 4.277251, 48.140148], [1.433328, 4.217657, 7.953588], [1.433258, 4.217708, 15.909743], [4.242628, 4.111371, 8.031228], [4.242558, 4.111422, 15.987383], [0.044171, 0.060687, 1.986598], [0.044101, 0.060738, 9.942753], [0.044031, 0.060789, 17.898908], [2.71957, 2.743619, 1.991579], [2.7195, 2.74367, 9.947734], [2.71943, 2.743721, 17.903889], [1.32554, 1.459471, 4.05317], [1.32547, 1.459522, 12.009325], [1.3254, 1.459573, 19.96548], [4.134628, 1.349906, 3.975309], [4.134558, 1.349957, 11.931464], [4.134488, 1.350008, 19.887619], [1.434302, 4.219145, 3.980846], [1.434232, 4.219196, 11.937001], [1.434162, 4.219247, 19.893156], [4.24339, 4.10958, 3.902986], [4.24332, 4.109631, 11.859141], [4.24325, 4.109682, 19.815296], [5.524759, 5.508364, 5.969557], [5.524689, 5.508415, 13.925712], [2.849361, 2.825432, 5.964576], [2.849291, 2.825483, 13.920731], [2.849221, 2.825534, 21.876886], [-0.0, 0.0, -0.0], [5.56893, 5.569051, 7.956155], [5.56886, 5.569102, 15.91231], [2.78443, 2.784551, 7.956155], [2.78436, 2.784602, 15.91231], [5.568965, 5.569025, 3.978078], [5.568895, 5.569076, 11.934233], [5.568825, 5.569127, 19.890388], [2.784465, 2.784525, 3.978078], [2.784395, 2.784576, 11.934233], [2.784325, 2.784627, 19.890388], [2.789769, 5.563663, 1.988894], [2.789699, 5.563714, 9.945049], [2.789629, 5.563765, 17.901204], [0.01117, 2.773623, 1.9895], [5.5801, 2.773674, 9.945655], [5.58003, 2.773725, 17.90181], [2.779162, 5.574388, 5.967261], [2.779092, 5.574439, 13.923416], [5.55776, 2.795428, 5.966656], [5.55769, 2.795479, 13.922811], [5.55762, 2.79553, 21.878966], [1.18278, 1.493701, 23.567887], [1.210563, 1.51201, 31.648899], [1.238346, 1.530319, 39.729911], [4.103671, 1.187517, 24.234061], [4.131454, 1.205826, 32.315073], [4.159237, 1.224135, 40.396085], [4.096918, 1.182799, 0.334382], [1.478835, 4.390919, 23.565297], [1.506618, 4.409228, 31.646309], [1.534401, 4.427537, 39.727321], [4.399726, 4.084735, 24.231471], [4.427509, 4.103044, 32.312483], [4.455292, 4.121353, 40.393495], [4.392973, 4.080017, 0.331792], [0.46289, 0.104002, 25.826117], [0.490673, 0.122311, 33.907129], [0.518456, 0.14062, 41.988141], [2.340749, 2.901482, 25.907912], [2.368532, 2.919791, 33.988924], [2.396315, 2.9381, 42.069936], [1.111902, 1.705709, 28.308248], [1.139685, 1.724018, 36.38926], [1.167468, 1.742327, 44.470272], [3.899802, 1.102382, 27.557493], [3.927585, 1.120691, 35.638505], [3.955368, 1.139, 43.719517], [1.710487, 4.494362, 28.322877], [1.73827, 4.512671, 36.403889], [1.766053, 4.53098, 44.484901], [4.498387, 3.891035, 27.572122], [4.52617, 3.909344, 35.653134], [4.553953, 3.927653, 43.734146], [5.119616, 5.474434, 21.973241], [5.147399, 5.492743, 30.054253], [5.175182, 5.511052, 38.135265], [5.202965, 5.529361, 46.216277], [3.26954, 2.695262, 29.972458], [3.297323, 2.713571, 38.05347], [3.325106, 2.73188, 46.134482], [5.575753, 5.573718, 23.899679], [5.603536, 5.592027, 31.980691], [5.631319, 5.610336, 40.061703], [2.791253, 2.789218, 23.899679], [2.819036, 2.807527, 31.980691], [2.846819, 2.825836, 40.061703], [2.7845, 2.7845, 0.0], [5.589644, 5.582872, 27.940185], [5.617427, 5.601181, 36.021197], [5.64521, 5.61949, 44.102209], [2.805144, 2.798372, 27.940185], [2.832927, 2.816681, 36.021197], [2.86071, 2.83499, 44.102209], [2.841982, 5.417155, 25.868254], [2.869765, 5.435464, 33.949266], [2.897548, 5.453773, 42.030278], [5.543838, 2.613264, 25.865011], [5.571621, 2.631573, 33.946023], [5.599404, 2.649882, 42.027035], [2.740524, 0.161281, 21.931104], [2.768307, 0.17959, 30.012116], [2.79609, 0.197899, 38.093128], [2.823873, 0.216208, 46.17414], [0.066451, 2.983481, 30.015359], [0.094234, 3.00179, 38.096371], [0.122017, 3.020099, 46.177383]]}, "structure_after_relaxing_A": {"symbols": ["O", "O", "O", "O", "O", "O", "O", "O", "O", "O", "O", "O", "O", "O", "O", "O", "O", "O", "O", "O", "O", "O", "O", "O", "O", "O", "O", "O", "O", "O", "O", "O", "O", "Ta", "Ta", "Ta", "Nb", "Nb", "Nb", "Nb", "Nb", "Ta", "Ta", "Ta", "K", "K", "K", "Na", "Na", "Na", "K", "K", "Na", "Na", "Na", "O", "O", "O", "O", "O", "O", "O", "O", "O", "O", "O", "O", "O", "O", "O", "O", "O", "O", "O", "O", "O", "O", "O", "O", "O", "O", "O", "O", "O", "O", "O", "O", "O", "O", "O", "O", "O", "O", "O", "Al", "Al", "Al", "Sc", "Sc", "Sc", "Sc", "Sc", "Sc", "Sc", "Sc", "Sc", "Sc", "La", "La", "La", "La", "La", "La", "La", "La", "La", "La", "La", "La", "La"], "cell": [[5.569, 0.0, 0.0], [0.0, 5.569, 0.0], [0.090102, 0.059644, 48.142715]], "positions": [[1.309319, 1.538318, 47.715171], [1.326233, 1.457731, 7.881082], [1.295865, 1.488759, 15.786281], [4.135533, 1.351445, 7.958722], [4.123257, 1.366172, 15.947493], [1.643621, 4.440999, 47.737761], [1.433328, 4.217657, 7.953588], [1.43383, 4.236674, 15.901353], [4.242628, 4.111371, 8.031228], [4.229459, 4.122626, 16.03185], [0.184391, 0.151089, 1.986052], [0.044101, 0.060738, 9.942753], [0.118731, 0.124038, 17.907211], [2.497154, 2.741295, 2.07703], [2.7195, 2.74367, 9.947734], [2.585904, 2.717771, 17.913237], [1.256316, 1.513842, 4.185688], [1.32547, 1.459522, 12.009325], [1.310402, 1.468648, 20.169243], [4.097753, 1.340503, 3.935405], [4.134558, 1.349957, 11.931464], [3.996305, 1.15049, 19.86374], [1.43611, 4.275156, 4.051613], [1.434232, 4.219196, 11.937001], [1.632472, 4.340609, 20.089837], [4.245627, 4.118527, 3.848916], [4.24332, 4.109631, 11.859141], [4.423396, 3.934449, 19.623431], [5.476461, 5.498026, 5.98158], [5.524689, 5.508415, 13.925712], [2.87319, 2.842259, 5.988049], [2.849291, 2.825483, 13.920731], [3.143263, 2.822548, 21.79643], [-0.02225, -0.008116, 0.080507], [5.56893, 5.569051, 7.956155], [5.578923, 5.539812, 15.933085], [2.78443, 2.784551, 7.956155], [2.776259, 2.748455, 15.901393], [5.611066, 5.562557, 4.035618], [5.568895, 5.569076, 11.934233], [5.544026, 5.575707, 19.951333], [2.802014, 2.764263, 3.961773], [2.784395, 2.784576, 11.934233], [2.833444, 2.814804, 19.885661], [2.818855, 5.522666, 2.0131], [2.789699, 5.563714, 9.945049], [2.79125, 5.535141, 17.876689], [0.032178, 2.742732, 2.162183], [5.5801, 2.773674, 9.945655], [5.607704, 2.730224, 17.789127], [2.786639, 5.578375, 5.987496], [2.779092, 5.574439, 13.923416], [5.571908, 2.792474, 6.018113], [5.55769, 2.795479, 13.922811], [5.582363, 2.897152, 22.11346], [1.267856, 1.406978, 23.560414], [1.210563, 1.51201, 31.648899], [1.24312, 1.52582, 39.715037], [4.123079, 1.178989, 24.093109], [4.131454, 1.205826, 32.315073], [4.164179, 1.227967, 40.376536], [4.017484, 1.118285, -0.006521], [1.494775, 4.385611, 23.655671], [1.506618, 4.409228, 31.646309], [1.529878, 4.420992, 39.72386], [4.358122, 4.14196, 24.19915], [4.427509, 4.103044, 32.312483], [4.449169, 4.125777, 40.37807], [4.531998, 3.913361, 0.216997], [0.431605, 0.130759, 25.82049], [0.490673, 0.122311, 33.907129], [0.511355, 0.141167, 41.947915], [2.366457, 2.860549, 25.876537], [2.368532, 2.919791, 33.988924], [2.404378, 2.91664, 42.043268], [1.11965, 1.704711, 28.30987], [1.139685, 1.724018, 36.38926], [1.176614, 1.726554, 44.432508], [3.884726, 1.085094, 27.568415], [3.927585, 1.120691, 35.638505], [3.955681, 1.124753, 43.723401], [1.723005, 4.5015, 28.281706], [1.73827, 4.512671, 36.403889], [1.793015, 4.547016, 44.361542], [4.516748, 3.877481, 27.524144], [4.52617, 3.909344, 35.653134], [4.57006, 3.909463, 43.691295], [5.276947, 5.421166, 21.85109], [5.148073, 5.485841, 30.044428], [5.175182, 5.511052, 38.135265], [5.252977, 5.462254, 46.121926], [3.271096, 2.706942, 29.963642], [3.297323, 2.713571, 38.05347], [3.297308, 2.791833, 46.09995], [5.615078, 5.553864, 23.919208], [5.603536, 5.592027, 31.980691], [5.628751, 5.611199, 40.038619], [2.77575, 2.784313, 23.855227], [2.819036, 2.807527, 31.980691], [2.849835, 2.823415, 40.046147], [2.80915, 2.799627, 0.060586], [5.587181, 5.590628, 27.92508], [5.617427, 5.601181, 36.021197], [5.6627, 5.602451, 44.0187], [2.814134, 2.797249, 27.919283], [2.832927, 2.816681, 36.021197], [2.863983, 2.839875, 44.072815], [2.840577, 5.427874, 25.85376], [2.869765, 5.435464, 33.949266], [2.896972, 5.45109, 42.006103], [5.555518, 2.64673, 25.778924], [5.571621, 2.631573, 33.946023], [5.611196, 2.652976, 41.987129], [2.74508, 0.091027, 22.089635], [2.764409, 0.182647, 29.993391], [2.79609, 0.197899, 38.093128], [2.838837, 0.23958, 46.069972], [0.069816, 2.982568, 30.003344], [0.094234, 3.00179, 38.096371], [0.095005, 2.986961, 46.127044]]}}, "run_times": ["r²SCAN relaxation of a strained layer in the DFT code, 4 runs (20 atoms): 39 to 107 s each on 16 vCPUs (AMD EPYC, Intel Xeon).", "r²SCAN bands and permittivity of a strained layer in the DFT code, 2 runs (20 atoms): 87 to 175 s each on 16 vCPUs (AMD EPYC, Intel Xeon).", "r²SCAN, HSE06, dielectric-dependent hybrid and spin–orbit levels of a strained layer in the DFT code, 2 runs (20 atoms): 115 to 247 s each on 16 vCPUs (AMD EPYC, Intel Xeon).", "r²SCAN relaxation of the superlattice (120 atoms): 323 s on 16 vCPUs (Intel Xeon)."]}